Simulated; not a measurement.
{"formula": "AgPd2S4", "space_group": "Fd-3m", "property": "relaxed structure and formation energy", "method": {"name": "r²SCAN", "program": "dft", "known_error": "On compounds other than oxides and halides in our tests, it missed measured formation enthalpies by 0.06 eV per atom and volumes by 1.6% on average. Its competing phases and elements may have used any of our builds. Put on one zero, their energies agreed within 0.13 meV per atom in nine of ten, but about one magnetic run in fifty ended in another state."}, "notes": ["A learned potential took the relaxation's first steps, and DFT finished it. No distortion of lower symmetry was looked for, except any that an order of spins or orbitals brings, so the crystal may be unstable against one.", "The hull is built from a list of measured and predicted phases of these elements, in the same method. Most of those were relaxed by a learned potential and then loosely by DFT, which in a few left the potential's cell as it was.", "In our tests the cohesive energies of 22 transition metals missed by 0.4 eV per atom on average, and a compound carries its elements' errors in proportion.", "The states at the Fermi level are averaged over about 0.1 eV.", "Our list of phases has no other structure of this formula, so none was compared."], "values": {"formation_energy_eV_per_atom": -0.248, "energy_above_hull_meV_per_atom": 67, "cohesive_energy_eV_per_atom": 3.52, "band_gap_eV": 0.0, "states_at_fermi_level_per_eV_per_atom": 0.69, "unenhanced_sommerfeld_coefficient_mJ_per_K2_per_mol_of_atoms": 1.63, "density_g_per_cm3": 5.53, "volume_Å3_per_atom": 19.24, "magnetic_order": "none", "dimensions_of_bonding": 3, "is_polar": false, "nearest_neighbours_Å": {"Pd–S": 2.42, "Ag–S": 2.48}, "neighbours": {"Ag": "4 S at 2.48 Å [AgS₄ tetrahedron]", "Pd": "6 S at 2.42 Å [PdS₆ octahedron, angles 83 to 97°]", "S": "3 Pd at 2.42 Å and 1 Ag at 2.48 Å"}, "shortest_distances_of_other_pairs_Å": {"Pd–Pd": 3.62}, "lowest_mixture_of_other_formulas": [{"formula": "PdS2", "space_group": "Pbca", "share_of_atoms": 0.643, "formation_energy_eV_per_atom": -0.344, "structure_is_from": "the Materials Project"}, {"formula": "Ag2S", "space_group": "Cmcm", "share_of_atoms": 0.214, "formation_energy_eV_per_atom": -0.125, "structure_is_from": "the Materials Project"}, {"formula": "PdS", "space_group": "P4_2/m", "share_of_atoms": 0.143, "formation_energy_eV_per_atom": -0.467, "structure_is_from": "the Materials Project"}], "energy_above_that_mixture_meV_per_atom": 67}, "structure": {"origin_choice": 2, "cell": {"a": 10.252}, "sites": [["Ag", "8a", 0.125, 0.125, 0.125], ["Pd", "16d", 0.5, 0.5, 0.5], ["S", "32e", 0.2647, 0.2647, 0.2647]], "relaxed_in": "r²SCAN", "before_relaxation": {"source": "a calculated one from the Alexandria database", "space_group": "Fd-3m", "origin_choice": 2, "cell": {"a": 10.333}, "sites": [["Ag", "8a", 0.125, 0.125, 0.125], ["Pd", "16d", 0.5, 0.5, 0.5], ["S", "32e", 0.2653, 0.2653, 0.2653]]}}, "notes_on_the_results": {"notes": ["Through its 4 S, Ag shares corners with 12 Pd. Through its 6 S, Pd shares edges with 6 Pd, and corners with 6 Ag.", "The formation energy is relative to fcc Ag, fcc Pd (ferromagnetic in r²SCAN, unlike the real metal; the moments lower that metal by about 10 meV per Pd atom) and orthorhombic S₈.", "No lower state came from starting with parallel or opposed spins."]}, "run_times": {"relaxation_and_ground_state": ["The learned potential PET-MAD, first guess at the structure, which DFT may not use (14 atoms): 14 s on 4 vCPUs (Intel Xeon).", "r²SCAN single point, 8 runs (14 atoms): from 9 s (5×5×5 k-mesh, light settings) to 35 s (5×5×5 k-mesh, spin-polarised, light settings) on 4 vCPUs, summing to 2.3 min.", "r²SCAN single point, 2 runs (28 atoms, 64 k-points, spin-polarised, light settings): 19 to 21 s each on 16 vCPUs (AMD EPYC).", "r²SCAN relaxation (14 atoms, 5×5×5 k-mesh, 5 steps): 18 s on 4 vCPUs (AMD EPYC).", "r²SCAN single point with band energies (14 atoms, 6×6×6 k-mesh, bands at 47 k-points): 7 s on 16 vCPUs (AMD EPYC).", "Together these used 24 vCPU-minutes."]}}